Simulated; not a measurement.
{"formula": "NbNiAs", "space_group": "Pnma", "property": "orbital make-up of the electronic states", "method": {"name": "r²SCAN, with Löwdin's projections of the states", "program": "our DFT code", "known_error": "In our tests on 61 crystals, our DFT code and VASP agreed within 0.05 eV on a centre and 1 point on a share nine times in ten, but another choice of orbitals often changes a share by 10 to 60% of itself, and typically moves a centre by 0.1 eV, or by 0.3 for an early metal's d and 0.7 for a metal's p."}, "notes": ["Our DFT code projects the states on free atoms' orbitals, made orthogonal by Löwdin's method, and our own script averages over energy, so counts and shares are approximate.", "A shell's centre is the mean energy of the middle 80% of its filled states, over all its element's atoms, and its marks are the means around their 10% and 90% points. Its count includes its share of the bonds, so a formally empty shell has one too.", "Energies are from the Fermi level, and states are counted down to −12 eV, or −17 for Nb 4d, As 4s and As 4p. A shell may have gaps between its marks, so its centre is a mean and needn't be a level. Weight in a distant band can pull a mark far out, and the centre too.", "Densities of states are of both spins, and are converged to about 5%, except beside narrow peaks and in dips. Those at the Fermi level are averaged over about 0.1 eV, so beside a steep edge they take in its tail.", "The rest of the states lies in shells that aren't named, such as most elements' outer s, or in no orbital, as between the atoms. Most metals' empty p shells aren't projected on, so their neighbours' counts and shares take in part of that weight."], "values": {"filled_shells": {"Nb 4d": {"electrons_per_atom": 4.4, "centre_eV": -3.05, "lower_mark_eV": -7.5, "upper_mark_eV": -0.6}, "Ni 3d": {"electrons_per_atom": 8.9, "centre_eV": -2.55, "lower_mark_eV": -4.5, "upper_mark_eV": -1.1}, "As 4s": {"electrons_per_atom": 1.5, "centre_eV": -13.1, "lower_mark_eV": -13.9, "upper_mark_eV": -10.2}, "As 4p": {"electrons_per_atom": 3.7, "centre_eV": -5.48, "lower_mark_eV": -7.3, "upper_mark_eV": -2.7}}, "states_at_the_fermi_level_per_eV_per_atom": 0.15, "mean_states_per_eV_per_atom_in_ranges_from_the_fermi_level": {"−1.5 to 0 eV": 0.64, "−0.3 to 0 eV": 0.36, "0 to 0.3 eV": 0.21, "0 to 1.5 eV": 0.68}, "shares_at_the_fermi_level_percent": {"Nb 4d": 54, "Ni 3d": 32, "As 4p": 9, "As 4s": 1, "the rest": 4}, "states_at_the_fermi_level_per_eV_per_atom_of_its_element": {"Nb 4d": 0.24, "Ni 3d": 0.15, "As 4s": 0.004, "As 4p": 0.04}}, "structure": {"cell": {"a": 6.315, "b": 3.699, "c": 7.258}, "sites": [["Nb", "4c", 0.0166, 0.25, 0.1637], ["Ni", "4c", 0.1615, 0.25, 0.575], ["As", "4c", 0.2903, 0.25, 0.8814]], "relaxed_in": "r²SCAN", "starting_structure": "a calculated one from the Materials Project"}, "ground_state": {"method": "r²SCAN", "program": "our DFT code", "energy_above_hull_meV_per_atom": 0, "magnetic_order": "none"}, "notes_on_the_results": {"notes": ["Within 1.5 eV of the Fermi level the density of states, per eV and atom and averaged over about 0.1 eV, is highest (1.05) at −0.90 eV. Within 1.5 eV of the Fermi level it is lowest (0.11) at +0.05 eV."]}, "run_times": {"this_property": ["Our DFT code, r²SCAN single point with density of states (12 atoms, 300 k-points, 1,782-point k-mesh for the density of states): 30 s on 16 vCPUs (AMD EPYC)."]}}